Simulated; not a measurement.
{"formula": "HfNi4As2", "space_group": "P4_2/mnm", "property": "plasma frequency and Fermi velocity", "method": {"name": "r²SCAN", "program": "The DFT code and BoltzTraP2 26.3.1", "known_error": "In our tests on 28 metals, its plasma frequencies missed the measured ones by 13% in the median and were mostly too high, most of all in the magnets Fe and FeSn, at 1.7 and 2.6 times the measured."}, "notes": ["BoltzTraP2 interpolated the bands from 294 irreducible k-points. The sums over the Fermi surface are at 300 K, without spin–orbit coupling. The plasma frequency is Drude's, unscreened. All electrons are taken to have one mean free path λ, which isn't calculated. Correlations that make electrons heavier are left out."], "values": {"plasma_frequency_eV": 3.39, "rms_fermi_velocity_1e5_m_per_s": 2.55, "resistivity_times_mean_free_path_1e-16_ohm_m2": 12.3, "lowest_plasma_frequency_eV": 3.09, "highest_plasma_frequency_eV": 3.93, "resistivity_times_mean_free_path_along_best_axis_1e-16_ohm_m2": 9.34, "resistivity_times_mean_free_path_along_worst_axis_1e-16_ohm_m2": 14.6}, "structure": {"cell": {"a": 7.003, "c": 3.716}, "sites": [["Hf", "2a", 0, 0, 0], ["Ni", "8i", 0.1564, 0.5899, 0], ["As", "4f", 0.2833, 0.2833, 0]], "relaxed_in": "r²SCAN", "starting_structure": "a calculated one from the Materials Project"}, "ground_state": {"method": "r²SCAN", "program": "dft", "energy_above_hull_meV_per_atom": 12, "magnetic_order": "none"}, "notes_on_the_results": {"notes": ["The plasma frequency is 3.09 eV in the ab plane and 3.93 along c, with a root mean square of 3.39.", "The resistivity times λ is 14.6 × 10⁻¹⁶ Ω m² in the ab plane and 9.34 along c, with a harmonic mean of 12.3."]}, "run_times": {"this_property": ["r²SCAN single point with band energies (14 atoms, 224 k-points, bands at 54 k-points): 32 s on 4 vCPUs (AMD EPYC).", "r²SCAN single point with band energies, 4 runs (14 atoms, 224 k-points): from 15 s (bands at 125 k-points) to 21 s (bands at 320 k-points) on 16 vCPUs (AMD EPYC), summing to 77 s.", "BoltzTraP2, band interpolation and Boltzmann transport, 3 runs (14 atoms, 9 bands): from 3 s (54 irreducible k-points) to 3 s (294 irreducible k-points) on 4 vCPUs (AMD EPYC), summing to 9 s.", "Together these used 23 vCPU-minutes."]}}